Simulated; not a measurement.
{"formula": "Ca(HF2)2", "space_group": "Fddd", "property": "refractive index and optical absorption", "method": {"name": "r²SCAN by independent particles, moved to HSE06's gap, without excitons, local fields, phonons or spin–orbit coupling", "program": "dft", "known_error": "In our tests on 54 crystals with direct gaps over 1.2 eV, it missed the refractive index measured below the gap by 3% on average, while Abbe numbers were about a quarter too high, and absorption near the edge was often only half the measured."}, "notes": ["The onsets rest on HSE06's gap, which is too narrow in such halides, and leave out excitons, which lower a real edge and so take back part of that error. In our tests on five, that gap lay from 1.5 eV under the measured edge of absorption to 0.3 above it.", "The remaining notes are on the crystal's structure and ground state.", "The gap of a halide in r²SCAN is typically 25 to 35% too narrow, by our tests."], "structure": {"origin_choice": 2, "cell": {"a": 5.543, "b": 10.102, "c": 10.517}, "sites": [["Ca", "8a", 0.125, 0.125, 0.125], ["H", "16g", 0.125, 0.125, 0.5053], ["F", "32h", 0.0359, 0.3054, 0.9932]], "relaxed_in": "r²SCAN", "starting_structure": "a calculated one from the Materials Project"}, "values": {"refractive_index_at_long_wavelengths": 1.4, "electronic_permittivity": 1.96, "refractive_index_at_589_nm": 1.4, "refractive_index_at_589_nm_by_polarisation": {"along a": 1.43, "along b": 1.41, "along c": 1.37}, "birefringence_at_long_wavelengths": 0.057, "birefringence_at_589_nm": 0.058, "abbe_number": 120, "onset_of_direct_absorption_at_1_per_μm_eV": 10.46, "onset_above_band_gap_eV": 0.31, "onset_of_direct_absorption_at_10_per_μm_eV": 10.97, "direct_absorption_at_589_nm_per_μm": 0, "efficiency_of_an_ideal_solar_cell_0.5_μm_thick_by_direct_absorption_percent": 0.0}, "ground_state": {"method": "r²SCAN", "program": "dft", "energy_above_hull_meV_per_atom": 0, "magnetic_order": "none"}, "notes_on_the_results": {"notes": ["Every transition is moved up by 1.48 eV, which makes the least direct gap 10.15 eV, as in HSE06. That is also its band gap.", "The transition across r²SCAN's least direct gap, at Γ, is forbidden or nearly so: its Kane energy 2|p|²/m is under 0.01 eV. The first transition at that point whose mean Kane energy is 1 eV or more lies 0.31 eV higher.", "Direct absorption that is under 1 per μm, but can still matter in a thick piece, begins at the least direct gap of 10.15 eV.", "Some polarisation reaches 1 per μm at 10.32 eV, and at 10.61 eV all of them do, a spread of 0.28 eV. By axis, it is first reached at 10.32 eV along a, 10.53 eV along b and 10.61 eV along c.", "Up to 17 eV, the mean ε₂, smoothed, has a peak of 3.2 at 13.5 eV."]}, "run_times": {"this_property": ["HSE06 single point with band energies (14 atoms, 45 k-points, bands at 4 k-points): 12 s on 16 vCPUs (AMD EPYC).", "r²SCAN single point with independent-particle optics, 2 runs (14 atoms, 5×5×5 k-mesh): 8 s (1 k-point for the optics, 42 empty bands) and 89 s (55 empty bands) on 4 vCPUs (AMD EPYC).", "Together these used 9.7 vCPU-minutes."]}}